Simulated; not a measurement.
{"formula": "CsCeCoSe3", "space_group": "Cmcm", "property": "altermagnetism and spin splitting", "method": {"name": "r²SCAN+rVV10", "program": "dft", "known_error": "Its classing of a given order agreed with a second analysis for all 137 antiferromagnets in our tests, so it is as sure as the calculated order and structure."}, "notes": ["These values belong to the calculated collinear order, which may well not be the real one, and another order would have others.", "The remaining notes are on the crystal's structure and ground state.", "r²SCAN leaves the 4f electron of trivalent Ce at the Fermi level, which can make an insulator a metal. A partly filled 4f shell has several states in r²SCAN, and a calculation can end in one that is up to 0.1 eV per atom above the lowest.", "Without a U, r²SCAN+rVV10 can turn an insulating sulfide or selenide with moments into a metal, as r²SCAN did GaV₄S₈ in our tests, though most such metals had no gap in HSE06 either.", "r²SCAN+rVV10 can give a metal moments that are too large, or that the real one lacks, and can choose the wrong order."], "caution": "The crystal's structure or ground state is in some doubt; see the notes after the results.", "structure": {"cell": {"a": 4.198, "b": 15.751, "c": 11.046}, "sites": [["Cs", "4c", 0, 0.2618, 0.25], ["Ce", "4a", 0, 0, 0], ["Co", "4c", 0, 0.5357, 0.25], ["Se", "4c", 0, 0.9458, 0.25], ["Se", "8f", 0, 0.3802, 0.5674]], "relaxed_in": "r²SCAN+rVV10", "starting_structure": "a calculated one from the Alexandria database"}, "values": {"is_altermagnet": false, "largest_spin_moment_within_a_sphere_μB": 2.28, "best_other_order_less_best_altermagnet_meV_per_magnetic_atom": -25}, "ground_state": {"method": "r²SCAN+rVV10", "program": "dft", "energy_above_hull_meV_per_atom": 0, "magnetic_order": "antiferromagnetic", "kind_of_order_is_decided_in_this_method": false}, "notes_on_the_results": {"notes": ["In the calculated order, Co spins are parallel out to 7.03 Å, and opposed in all of the Co–Co pairs at 8.15 Å and in none at 8.40 Å. In the calculated order, Ce spins are parallel out to 6.94 Å, and opposed in all of the Ce–Ce pairs at 8.15 Å and in none at 8.40 Å. The real crystal's pattern can be another.", "It isn't an altermagnet, since a translation takes one spin's atoms to the other's, which makes the two spins' bands the same at every k-point. Of the orders that were searched, the best altermagnet lies 25 meV per Ce or Co atom higher. That compares the best order of each sort on the structure and k-points of the search's rougher runs, and so leaves out what each gains by relaxing.", "The remaining notes are on the crystal's structure and ground state.", "The magnetic order is undecided, since the lowest states are too close to rank with confidence."]}}